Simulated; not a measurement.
{"material": "amorphous SiO₂/largely crystalline HfO₂ with an oxide layer of 75% Sc and 25% Al", "family": "dipole layers between amorphous silica and largely crystalline hafnia", "design": {"dopant": "Sc", "codopant": "Al", "share": 25}, "added_cations_1e14_per_cm2": {"Al": 1.81, "Sc": 5.44}, "method": "Learned potentials made this structure. NEP89 quenched the two films, and PET-MAD relaxed them, and then, with every mass set to 25 u, melted the middle of the stack at 5000 K, held it at 3200 K for 4.5 ps, cooled it to 1400 K in 9 ps and then to 100 K, and relaxed it. r²SCAN at 500 eV (PAW, Γ point, dipole correction) then relaxed it for up to 12 steps, towards 0.12 eV/Å. Atoms tagged 0 stayed where the potentials put them, and those tagged 2 moved as one body. The undoped stacks' and crystalline oxides' values were calculated beforehand in the DFT code, with the same PAW files. A threshold shift is the vacuum step of a blank, which is the same stack with a layer of HfO₂, less this stack's.", "check_against_measurements": "This method missed its check: for six elements, differences between mean shifts were 0.32 V off, where 0.25 was allowed and predicting no change gives 0.44. That supports a large change's direction, and not its size. The other quantities are unchecked. Measured with Al alone, in other stacks: +40 mV for each 10¹⁴/cm² (Suarez-Segovia et al., IEEE Electron Device Letters), and +0.12 V for 0.56 nm of its oxide (Zheng et al., IEEE Transactions on Electron Devices, 2022). Measured with Sc alone, in other stacks: −0.05 V for a whole film of its oxide, with fixed charge taken out (Adachi et al., ECS Transactions 11(4), 157, 2007).", "limits": "There is no silicon channel, gate metal or fixed charge, and the layer was put at the interface by hand. The potentials have no explicit long-range electrostatics. PET-MAD's energies favour large dipoles more than r²SCAN's do, so it probably exaggerates differences between layers. The slab's free faces can set its gap. The melt's height is fixed by an assumed volume for each oxide, which the added thickness mostly repeats.", "note": "This is one small glass. Its step scatters from glass to glass by 0.6 to 1.2 V, depending on the layer, so only the mean of many is a prediction. A state's shares are as the DFT code divides it among the atoms, and another division would give other shares.", "zero_of_the_shifts": "The blank only adds HfO₂ to HfO₂, which should shift nothing, yet its vacuum step lies 0.26 ± 0.05 V from that of the stack with no layer, for an unknown cause. So the zero of these shifts is unsure by about that much, and those from the blank were mostly more negative than the measured ones. This layer's mean shift is negative from the blank and positive from the stack with no layer, so the calculation doesn't show which way it moves a threshold.", "threshold_shift_of_all_cells_V": {"mean": -0.063, "standard_error": 0.067, "cells": 127, "mean_from_the_stack_with_no_layer": 0.198}, "r2SCAN": {"vacuum_step_hafnia_less_silica_eV": -2.297, "slab_gap_eV": 3.775, "highest_filled_state_shares": {"Si": 0.01, "O": 0.95, "Hf": 0.02, "Sc": 0.02, "Al": 0.0}, "lowest_empty_state_shares": {"Si": 0.0, "O": 0.41, "Hf": 0.58, "Sc": 0.0, "Al": 0.0}, "threshold_shift_V": 0.502, "largest_force_left_eV_per_angstrom": 0.081, "dopants": {"Al": {"effective_coordination_number": 4.43, "oxygen_bond_angstrom": 1.794, "share_of_its_oxygens_on_Si": 0.11, "share_of_its_oxygens_on_Hf": 0.67}, "Sc": {"effective_coordination_number": 4.6, "oxygen_bond_angstrom": 2.065, "share_of_its_oxygens_on_Si": 0.18, "share_of_its_oxygens_on_Hf": 0.73}}, "Si_O_Si_bridges": 45, "oxygens_on_one_Si": 6, "O_O_bonds": 0}, "structure_from_the_learned_potentials": {"cell_angstrom": [10.5, 10.5, 29.0], "elements": "Si O O Si O O Si O O O O O O O O O O O Si Si O Si O O O O Si Si O O Si O O Si Si O Si O Si Si O O O O Si Si O O O O O O O Si Si O O O Si Si Si O O Si O O O Si O O O Si O O O O Hf O O O O Hf O O O O Hf O O O O O O Hf O Hf O O Hf O O O O Hf Hf Hf Hf Hf O Hf Hf Hf Hf O Hf Hf Hf O Hf O O O O Hf O Hf O O O O O O O O O O Hf O O Hf O Hf O O O Sc O Al O O O Sc O O O Al O Sc Sc O O O Sc Sc", "tags": "00100110100011011001000010011011101100100111100001101101110010010111010111121121111211222212122221221222112121112122112211122111221212221122211211111111111111111111", "positions_angstrom": [[9.808, 4.388, 6.261], [6.827, 3.411, 8.055], [8.726, 4.279, 12.301], [0.954, 9.727, 6.708], [6.502, 7.398, 5.712], [4.888, 6.711, 10.16], [2.962, 4.519, 9.488], [2.878, 5.903, 8.617], [8.349, 7.715, 10.02], [0.759, 0.532, 5.722], [5.803, 4.938, 6.264], [9.678, 7.114, 7.716], [5.056, 6.021, 12.805], [4.199, 2.883, 14.441], [9.866, 4.404, 7.875], [3.063, 8.387, 9.435], [10.233, 0.549, 12.136], [4.779, 7.23, 7.549], [6.358, 0.833, 6.696], [8.777, 0.47, 11.404], [8.28, 4.0, 5.866], [10.03, 7.358, 6.153], [0.396, 3.266, 5.768], [7.738, 0.859, 7.595], [7.918, 1.78, 11.779], [0.888, 8.255, 6.027], [6.811, 3.658, 6.458], [0.641, 9.716, 12.32], [4.6, 9.773, 10.976], [4.859, 0.7, 7.412], [10.365, 4.206, 9.4], [3.172, 7.546, 11.926], [7.948, 0.912, 18.314], [3.263, 0.778, 7.846], [5.826, 3.181, 9.323], [3.29, 4.918, 11.051], [3.914, 7.117, 8.892], [10.159, 9.804, 7.73], [8.13, 3.277, 11.166], [6.037, 6.415, 6.907], [4.265, 3.652, 8.873], [7.422, 2.629, 16.445], [5.703, 1.634, 9.852], [1.474, 3.838, 9.417], [4.137, 6.233, 11.548], [0.844, 1.93, 6.573], [7.196, 6.24, 8.066], [6.655, 10.052, 5.715], [10.175, 5.834, 5.586], [4.441, 1.536, 12.142], [10.12, 5.492, 10.404], [2.39, 1.992, 7.136], [2.068, 9.865, 11.575], [4.496, 0.876, 10.648], [7.415, 8.677, 6.109], [0.705, 9.28, 13.879], [9.332, 3.118, 10.057], [3.289, 0.954, 9.492], [9.21, 0.554, 8.242], [8.287, 7.394, 8.484], [4.592, 1.445, 13.792], [6.299, 2.237, 5.851], [8.869, 8.301, 5.465], [3.221, 8.897, 10.982], [10.222, 1.77, 7.773], [10.411, 8.492, 11.508], [8.075, 9.56, 11.9], [8.815, 8.167, 11.479], [7.6, 8.695, 7.752], [9.003, 0.34, 9.813], [2.43, 9.941, 7.376], [9.7, 5.566, 12.0], [2.778, 0.156, 19.801], [8.39, 3.948, 18.625], [6.746, 7.961, 19.004], [6.223, 9.018, 23.524], [8.076, 5.989, 19.177], [2.556, 8.117, 19.21], [2.725, 9.021, 23.526], [2.084, 5.99, 15.464], [5.743, 10.298, 19.829], [0.883, 0.398, 18.937], [2.176, 8.752, 16.051], [4.47, 6.615, 21.521], [6.451, 4.803, 14.94], [4.542, 8.972, 17.504], [4.468, 2.618, 23.098], [9.721, 6.579, 23.482], [0.972, 9.34, 21.712], [2.722, 3.766, 23.535], [6.914, 7.364, 14.913], [6.219, 1.325, 23.468], [3.679, 0.259, 14.413], [2.722, 10.455, 21.992], [0.964, 1.37, 21.513], [6.224, 10.456, 21.996], [4.468, 1.365, 21.512], [4.545, 6.626, 18.389], [9.723, 10.459, 21.998], [9.723, 9.023, 23.53], [10.112, 5.281, 19.865], [4.473, 9.338, 21.706], [7.972, 1.369, 21.516], [4.473, 7.872, 23.102], [1.192, 3.816, 19.195], [7.748, 2.37, 19.553], [0.969, 2.617, 23.102], [4.416, 1.343, 19.21], [6.216, 3.766, 23.525], [0.837, 7.111, 19.51], [8.377, 9.396, 18.675], [6.224, 7.7, 16.844], [7.974, 7.872, 23.103], [7.453, 9.326, 16.802], [6.22, 5.206, 22.001], [2.72, 5.207, 22.008], [2.968, 7.188, 16.92], [9.387, 7.649, 19.291], [0.972, 7.874, 23.107], [9.72, 1.327, 23.473], [1.701, 0.654, 17.076], [1.131, 6.415, 17.719], [4.681, 4.214, 17.289], [9.722, 5.209, 22.009], [7.975, 6.618, 21.52], [5.589, 3.227, 15.829], [10.489, 2.182, 18.983], [6.299, 5.309, 19.926], [7.972, 4.092, 21.715], [7.976, 9.34, 21.71], [10.128, 6.89, 15.436], [2.722, 6.578, 23.479], [9.508, 1.036, 15.793], [2.718, 1.324, 23.463], [0.971, 4.093, 21.72], [6.225, 6.576, 23.473], [4.503, 4.643, 19.135], [9.611, 4.432, 15.72], [4.467, 4.089, 21.71], [7.97, 2.62, 23.102], [9.719, 3.768, 23.535], [4.633, 8.434, 19.464], [3.055, 2.934, 19.287], [0.968, 6.62, 21.525], [6.1, 1.273, 14.525], [8.329, 5.914, 15.278], [2.548, 5.329, 19.874], [5.593, 6.252, 14.403], [4.69, 1.308, 17.253], [0.466, 5.764, 12.933], [0.904, 3.935, 17.303], [9.454, 2.863, 16.875], [6.721, 3.842, 10.547], [7.683, 6.283, 17.233], [5.826, 2.784, 19.536], [0.56, 5.418, 16.271], [4.6, 6.942, 15.709], [1.097, 7.175, 14.16], [0.424, 10.042, 15.91], [8.655, 6.824, 12.377], [9.708, 10.322, 19.988], [10.258, 9.564, 17.735], [7.523, 0.727, 15.926], [3.485, 10.445, 16.314]]}, "structure_after_r2SCAN": {"cell_angstrom": [10.5, 10.5, 29.0], "elements": "Si O O Si O O Si O O O O O O O O O O O Si Si O Si O O O O Si Si O O Si O O Si Si O Si O Si Si O O O O Si Si O O O O O O O Si Si O O O Si Si Si O O Si O O O Si O O O Si O O O O Hf O O O O Hf O O O O Hf O O O O O O Hf O Hf O O Hf O O O O Hf Hf Hf Hf Hf O Hf Hf Hf Hf O Hf Hf Hf O Hf O O O O Hf O Hf O O O O O O O O O O Hf O O Hf O Hf O O O Sc O Al O O O Sc O O O Al O Sc Sc O O O Sc Sc", "tags": "00100110100011011001000010011011101100100111100001101101110010010111010111121121111211222212122221221222112121112122112211122111221212221122211211111111111111111111", "positions_angstrom": [[9.808, 4.388, 6.261], [6.827, 3.411, 8.055], [8.776, 4.387, 12.254], [0.954, 9.727, 6.708], [6.502, 7.398, 5.712], [4.908, 6.686, 10.122], [2.956, 4.508, 9.461], [2.878, 5.903, 8.617], [8.286, 7.703, 10.031], [0.759, 0.532, 5.722], [5.803, 4.938, 6.264], [9.678, 7.114, 7.716], [5.156, 5.849, 12.649], [4.259, 2.681, 14.343], [9.866, 4.404, 7.875], [3.073, 8.377, 9.446], [10.357, 0.58, 12.063], [4.779, 7.23, 7.549], [6.358, 0.833, 6.696], [8.862, 0.519, 11.408], [8.28, 4.0, 5.866], [10.03, 7.358, 6.153], [0.396, 3.266, 5.768], [7.738, 0.859, 7.595], [8.021, 1.832, 11.828], [0.888, 8.255, 6.027], [6.811, 3.658, 6.458], [0.722, 9.708, 12.162], [4.712, 9.734, 10.888], [4.859, 0.7, 7.412], [10.393, 4.202, 9.371], [3.275, 7.53, 11.942], [8.114, 0.659, 18.018], [3.263, 0.778, 7.846], [5.838, 3.18, 9.32], [3.259, 4.912, 11.021], [3.914, 7.117, 8.892], [10.159, 9.804, 7.73], [8.17, 3.32, 11.17], [6.037, 6.415, 6.907], [4.265, 3.652, 8.873], [7.597, 2.398, 16.184], [5.757, 1.613, 9.779], [1.486, 3.805, 9.38], [4.167, 6.18, 11.492], [0.844, 1.93, 6.573], [7.196, 6.24, 8.066], [6.655, 10.052, 5.715], [10.175, 5.834, 5.586], [4.487, 1.504, 12.025], [10.161, 5.538, 10.297], [2.39, 1.992, 7.136], [2.195, 9.874, 11.544], [4.559, 0.835, 10.557], [7.415, 8.677, 6.109], [0.732, 9.129, 13.671], [9.369, 3.141, 10.069], [3.307, 0.939, 9.479], [9.21, 0.554, 8.242], [8.287, 7.394, 8.484], [4.665, 1.279, 13.641], [6.299, 2.237, 5.851], [8.869, 8.301, 5.465], [3.324, 8.878, 10.977], [10.222, 1.77, 7.773], [10.483, 8.598, 11.214], [8.198, 9.595, 11.93], [8.913, 8.222, 11.404], [7.6, 8.695, 7.752], [8.987, 0.377, 9.812], [2.43, 9.941, 7.376], [9.831, 5.606, 11.897], [2.983, -0.131, 19.503], [8.571, 3.686, 18.309], [6.899, 7.709, 18.739], [6.393, 8.746, 23.215], [8.258, 5.708, 18.862], [2.682, 7.868, 18.862], [2.895, 8.748, 23.217], [2.281, 5.751, 15.199], [5.932, 10.039, 19.534], [1.055, 0.142, 18.67], [2.328, 8.462, 15.731], [4.639, 6.343, 21.212], [6.638, 4.581, 14.677], [4.696, 8.718, 17.237], [4.638, 2.345, 22.788], [9.891, 6.307, 23.173], [1.141, 9.067, 21.403], [2.891, 3.493, 23.226], [7.07, 7.154, 14.666], [6.389, 1.052, 23.159], [3.783, 0.033, 14.17], [2.892, 10.182, 21.683], [1.134, 1.097, 21.204], [6.393, 10.183, 21.686], [4.637, 1.092, 21.203], [4.702, 6.38, 18.155], [9.892, 10.187, 21.689], [9.893, 8.75, 23.221], [10.288, 5.003, 19.559], [4.642, 9.065, 21.397], [8.142, 1.096, 21.207], [4.643, 7.599, 22.793], [1.365, 3.586, 18.815], [7.946, 2.115, 19.256], [1.139, 2.345, 22.793], [4.595, 1.112, 18.919], [6.386, 3.494, 23.216], [0.995, 6.841, 19.206], [8.532, 9.134, 18.418], [6.405, 7.454, 16.599], [8.144, 7.599, 22.794], [7.636, 9.072, 16.553], [6.39, 4.933, 21.692], [2.89, 4.934, 21.699], [3.125, 6.929, 16.678], [9.547, 7.38, 18.995], [1.142, 7.601, 22.798], [9.889, 1.054, 23.164], [1.861, 0.391, 16.819], [1.311, 6.061, 17.458], [4.889, 3.975, 17.052], [9.891, 4.937, 21.7], [8.145, 6.345, 21.211], [5.781, 3.028, 15.567], [10.682, 1.942, 18.696], [6.487, 5.038, 19.627], [8.142, 3.819, 21.406], [8.145, 9.068, 21.401], [10.335, 6.697, 15.234], [2.892, 6.306, 23.17], [9.634, 0.782, 15.548], [2.887, 1.052, 23.154], [1.14, 3.82, 21.411], [6.394, 6.303, 23.164], [4.677, 4.409, 18.877], [9.768, 4.224, 15.385], [4.637, 3.816, 21.401], [8.14, 2.347, 22.793], [9.889, 3.496, 23.226], [4.786, 8.202, 19.183], [3.226, 2.687, 18.963], [1.137, 6.348, 21.216], [6.188, 1.093, 14.323], [8.55, 5.758, 14.952], [2.71, 5.075, 19.584], [5.765, 6.028, 14.204], [4.885, 1.015, 16.98], [0.658, 5.711, 12.747], [1.073, 3.626, 16.92], [9.621, 2.639, 16.531], [6.736, 3.826, 10.556], [7.866, 6.038, 16.942], [6.026, 2.51, 19.273], [0.741, 5.154, 15.94], [4.777, 6.685, 15.509], [1.348, 7.086, 13.996], [0.547, 9.82, 15.67], [8.891, 6.909, 12.358], [9.858, 10.096, 19.698], [10.434, 9.303, 17.492], [7.642, 0.494, 15.723], [3.636, 10.179, 16.061]]}, "run_times": ["melt and quench of 2 cells with the learned potential PET-MAD, 64 runs (164 atoms): 2,057 to 5,938 s each on 4 vCPUs (AMD EPYC, Intel Xeon).", "r²SCAN relaxation, 128 runs (164 atoms): 103 to 852 s each on 16 vCPUs (AMD EPYC, Intel Xeon).", "HSE06 single point, 4 runs (164 atoms): 403 to 654 s each on 16 vCPUs (AMD EPYC)."]}